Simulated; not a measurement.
{"material": "amorphous SiO₂/largely crystalline HfO₂ with an oxide layer of 75% Ba and 25% Dy", "family": "dipole layers between amorphous silica and largely crystalline hafnia", "design": {"dopant": "Ba", "codopant": "Dy", "share": 25}, "added_cations_1e14_per_cm2": {"Ba": 5.44, "Dy": 1.81}, "method": "Learned potentials made this structure. NEP89 quenched the two films, and PET-MAD relaxed them, and then, with every mass set to 25 u, melted the middle of the stack at 5000 K, held it at 3200 K for 4.5 ps, cooled it to 1400 K in 9 ps and then to 100 K, and relaxed it. r²SCAN in our DFT code at 500 eV (PAW, Γ point, dipole correction) then relaxed it for up to 12 steps, towards 0.12 eV/Å. Atoms tagged 0 stayed where the potentials put them, and those tagged 2 moved as one body. The undoped stacks' and crystalline oxides' values were calculated beforehand in our DFT code, with the same PAW files. A threshold shift is the vacuum step of a blank, which is the same stack with a layer of HfO₂, less this stack's. The learned potential is poor for open 4f shells, so it melted Y in place of Dy, and only the DFT relaxation tells the two apart. There Dy is trivalent, with its 4f electrons held in the core, so their levels are left out of the gap.", "check_against_measurements": "This method missed its check: for six elements, differences between mean shifts were 0.32 V off, where 0.25 was allowed and predicting no change gives 0.44. That supports a large change's direction, and not its size. The other quantities are unchecked. No measured shift was compared for Ba. Measured with Dy alone, in other stacks: about −0.25 V from a 1 nm cap, of which an unknown share reached the interface (Van Elshocht et al., Journal of Vacuum Science and Technology B 27, 209, 2009).", "limits": "There is no silicon channel, gate metal or fixed charge, and the layer was put at the interface by hand. The potentials have no explicit long-range electrostatics. PET-MAD's energies favour large dipoles more than r²SCAN's do, so it probably exaggerates differences between layers. The slab's free faces can set its gap. The melt's height is fixed by an assumed volume for each oxide, which the added thickness mostly repeats.", "note": "This is one small glass. Its step scatters from glass to glass by 0.6 to 1.2 V, depending on the layer, so only the mean of many is a prediction. A state's shares are as our DFT code divides it among the atoms, and another division would give other shares.", "caution": "Some of these results are doubtful; see the notes after them.", "zero_of_the_shifts": "The blank only adds HfO₂ to HfO₂, which should shift nothing, yet its vacuum step lies 0.26 ± 0.05 V from that of the stack with no layer, for an unknown cause. So the zero of these shifts is unsure by about that much, and those from the blank were mostly more negative than the measured ones.", "threshold_shift_of_all_cells_V": {"mean": -1.202, "standard_error": 0.08, "cells": 128, "mean_from_the_stack_with_no_layer": -0.937}, "r2SCAN": {"vacuum_step_hafnia_less_silica_eV": 0.07, "slab_gap_eV": 4.098, "highest_filled_state_shares": {"Si": 0.0, "O": 0.95, "Hf": 0.05, "Ba": 0.0, "Dy": 0.0}, "lowest_empty_state_shares": {"Si": 0.32, "O": 0.62, "Hf": 0.0, "Ba": 0.05, "Dy": 0.0}, "threshold_shift_V": -0.691, "largest_force_left_eV_per_angstrom": 0.12, "dopants": {"Ba": {"effective_coordination_number": 4.93, "oxygen_bond_angstrom": 2.691, "share_of_its_oxygens_on_Si": 0.63, "share_of_its_oxygens_on_Hf": 0.44}, "Dy": {"effective_coordination_number": 5.61, "oxygen_bond_angstrom": 2.263, "share_of_its_oxygens_on_Si": 0.64, "share_of_its_oxygens_on_Hf": 0.27}}, "Si_O_Si_bridges": 40, "oxygens_on_one_Si": 16, "O_O_bonds": 0}, "structure_from_the_learned_potentials": {"cell_angstrom": [10.5, 10.5, 30.0], "elements": "Si O O Si Si O O O O Si O O O Si O Si O Si O O O O Si O Si Si Si Si O O Si O O O Si Si Si Si O O O O Si O O O Si O O O O O O O O Si O O O O O O O O O Si O Si O Si O Si O O O Hf O O Hf O Hf Hf Hf O O Hf Hf O Hf O O O Hf O Hf O O O O O Hf Hf O O Hf O Hf O O O O O O Hf Hf O O Hf O O O O O Hf O Hf O O O Hf O Hf O O O Hf Hf O O Hf O O O O Ba O O Ba O O Dy O Dy O O Ba O Ba Ba O Ba", "tags": "01111010111010101101110001110011001101001000010100111111110111100010000121221121212121122221121111212221221111211112212212112222221221121211212111111111111111111", "positions_angstrom": [[6.169, 8.598, 8.62], [0.181, 8.065, 13.726], [8.998, 4.413, 12.129], [9.78, 9.925, 11.036], [8.376, 5.171, 13.458], [3.147, 6.063, 6.86], [3.228, 5.453, 10.986], [7.966, 6.501, 6.117], [5.424, 8.159, 9.984], [9.06, 8.287, 13.528], [9.288, 4.941, 14.779], [3.481, 0.656, 8.28], [6.948, 4.502, 13.694], [1.668, 5.991, 7.551], [5.982, 8.725, 12.465], [1.436, 3.488, 6.251], [3.39, 2.073, 12.205], [0.44, 1.364, 12.764], [7.749, 8.847, 8.811], [9.436, 1.312, 13.274], [5.001, 1.219, 10.314], [1.683, 7.451, 11.623], [9.06, 3.06, 6.597], [9.16, 4.525, 7.242], [2.323, 1.757, 8.468], [10.24, 3.923, 11.221], [4.536, 5.07, 11.881], [1.851, 6.192, 10.599], [2.502, 4.258, 5.238], [5.231, 5.897, 5.46], [8.721, 7.799, 9.549], [0.674, 2.877, 12.077], [0.892, 1.212, 8.99], [1.892, 6.64, 9.03], [6.264, 7.65, 11.32], [9.589, 3.776, 15.928], [6.396, 6.218, 6.604], [1.57, 7.236, 13.32], [6.425, 4.864, 7.542], [9.197, 1.808, 7.63], [8.46, 8.906, 14.869], [5.918, 7.503, 7.46], [6.14, 3.351, 6.965], [2.119, 2.193, 6.916], [5.834, 2.175, 8.034], [2.978, 2.771, 9.582], [3.899, 4.96, 5.888], [1.447, 5.689, 13.64], [10.445, 3.09, 5.657], [4.702, 3.563, 6.216], [3.468, 0.149, 19.44], [0.639, 0.122, 11.637], [0.603, 5.175, 10.737], [9.707, 3.127, 9.904], [5.623, 6.248, 11.81], [4.033, 2.508, 10.834], [5.088, 3.734, 11.08], [9.11, 0.618, 10.108], [7.493, 2.953, 6.082], [2.848, 8.065, 13.876], [7.759, 7.225, 10.729], [10.016, 8.627, 10.084], [8.449, 2.604, 15.936], [9.209, 6.753, 8.448], [0.376, 6.528, 6.63], [5.028, 0.92, 8.699], [1.547, 1.155, 13.897], [9.854, 1.72, 9.113], [5.696, 10.062, 8.199], [9.309, 6.097, 7.0], [1.32, 4.409, 7.611], [2.044, 10.327, 20.164], [7.353, 10.133, 22.944], [4.244, 8.148, 18.88], [2.1, 2.397, 24.71], [5.604, 3.768, 23.234], [3.397, 3.452, 15.614], [7.679, 6.081, 18.839], [3.855, 6.352, 24.337], [0.503, 5.835, 19.051], [2.103, 3.767, 23.236], [6.871, 1.658, 16.92], [9.103, 9.019, 23.237], [8.438, 0.453, 17.719], [5.606, 5.207, 24.76], [7.278, 2.33, 20.673], [0.362, 7.337, 20.484], [7.352, 7.607, 22.753], [0.355, 6.354, 24.337], [0.35, 7.606, 22.752], [9.103, 7.648, 24.71], [5.588, 8.675, 21.095], [5.429, 9.688, 19.171], [5.605, 10.457, 24.76], [2.138, 4.632, 19.5], [7.344, 8.824, 19.119], [2.207, 6.306, 20.779], [9.141, 3.503, 21.118], [2.1, 7.647, 24.712], [9.139, 8.782, 21.1], [2.102, 9.018, 23.238], [7.355, 6.353, 24.336], [3.848, 7.606, 22.754], [5.593, 0.128, 17.408], [0.354, 1.104, 24.334], [0.353, 10.131, 22.946], [0.271, 2.073, 20.69], [9.4, 4.645, 17.273], [2.104, 3.557, 21.178], [3.257, 2.892, 19.021], [0.35, 2.355, 22.75], [3.957, 5.449, 19.033], [0.398, 3.302, 19.175], [9.259, 4.696, 19.334], [7.453, 7.346, 20.592], [9.103, 10.457, 24.76], [3.847, 2.355, 22.751], [5.911, 4.981, 18.481], [0.355, 4.883, 22.947], [2.104, 10.456, 24.761], [5.797, 1.0, 20.201], [5.601, 2.398, 24.706], [1.94, 8.894, 20.903], [4.102, 7.076, 20.522], [2.106, 5.205, 24.762], [3.854, 1.104, 24.335], [9.101, 2.398, 24.706], [3.854, 4.882, 22.947], [5.601, 7.648, 24.708], [9.104, 3.769, 23.234], [7.514, 3.479, 19.079], [7.354, 1.105, 24.333], [3.853, 10.131, 22.947], [6.026, 1.813, 15.135], [5.517, 3.368, 21.106], [5.603, 9.019, 23.236], [3.935, 2.053, 20.635], [7.349, 2.358, 22.75], [5.853, 6.101, 20.546], [9.131, 9.926, 19.296], [9.105, 5.207, 24.76], [10.278, 8.366, 18.777], [7.354, 4.884, 22.944], [5.671, 3.196, 17.426], [5.266, 7.554, 14.664], [2.092, 1.047, 21.242], [8.947, 1.048, 20.549], [3.283, 1.485, 16.915], [8.869, 9.328, 12.246], [8.342, 6.81, 13.298], [5.398, 4.008, 15.284], [0.509, 3.109, 15.6], [2.14, 3.627, 13.979], [0.69, 0.319, 19.363], [5.911, 5.774, 16.644], [8.847, 7.109, 16.805], [4.173, 4.793, 13.414], [10.079, 0.493, 15.657], [7.063, 1.839, 12.811], [9.188, 6.207, 20.828], [3.253, 9.88, 12.048]]}, "structure_after_r2SCAN": {"cell_angstrom": [10.5, 10.5, 30.0], "elements": "Si O O Si Si O O O O Si O O O Si O Si O Si O O O O Si O Si Si Si Si O O Si O O O Si Si Si Si O O O O Si O O O Si O O O O O O O O Si O O O O O O O O O Si O Si O Si O Si O O O Hf O O Hf O Hf Hf Hf O O Hf Hf O Hf O O O Hf O Hf O O O O O Hf Hf O O Hf O Hf O O O O O O Hf Hf O O Hf O O O O O Hf O Hf O O O Hf O Hf O O O Hf Hf O O Hf O O O O Ba O O Ba O O Dy O Dy O O Ba O Ba Ba O Ba", "tags": "01111010111010101101110001110011001101001000010100111111110111100010000121221121212121122221121111212221221111211112212212112222221221121211212111111111111111111", "positions_angstrom": [[6.169, 8.598, 8.62], [0.28, 7.977, 13.74], [9.097, 4.346, 12.068], [9.874, 9.895, 11.006], [8.452, 5.085, 13.383], [3.147, 6.063, 6.86], [3.32, 5.466, 10.955], [7.966, 6.501, 6.117], [5.453, 8.16, 9.996], [9.166, 8.202, 13.504], [9.365, 4.808, 14.686], [3.481, 0.656, 8.28], [7.03, 4.395, 13.567], [1.668, 5.991, 7.551], [6.055, 8.736, 12.471], [1.436, 3.488, 6.251], [3.482, 2.155, 12.199], [0.59, 1.276, 12.676], [7.749, 8.847, 8.811], [9.594, 1.198, 13.19], [5.029, 1.223, 10.307], [1.756, 7.432, 11.62], [9.06, 3.06, 6.597], [9.16, 4.525, 7.242], [2.323, 1.757, 8.468], [10.347, 3.872, 11.183], [4.626, 5.066, 11.851], [1.924, 6.18, 10.596], [2.502, 4.258, 5.238], [5.231, 5.897, 5.46], [8.742, 7.815, 9.536], [0.782, 2.792, 11.986], [0.892, 1.212, 8.99], [1.892, 6.64, 9.03], [6.316, 7.664, 11.323], [9.712, 3.59, 15.761], [6.396, 6.218, 6.604], [1.678, 7.176, 13.311], [6.425, 4.864, 7.542], [9.197, 1.808, 7.63], [8.564, 8.822, 14.839], [5.918, 7.503, 7.46], [6.14, 3.351, 6.965], [2.119, 2.193, 6.916], [5.834, 2.175, 8.034], [3.008, 2.776, 9.564], [3.899, 4.96, 5.888], [1.559, 5.624, 13.6], [10.445, 3.09, 5.657], [4.702, 3.563, 6.216], [3.713, -0.109, 19.27], [0.774, 0.053, 11.53], [0.708, 5.129, 10.724], [9.74, 3.141, 9.86], [5.697, 6.258, 11.814], [4.091, 2.54, 10.802], [5.164, 3.758, 10.989], [9.147, 0.615, 10.133], [7.493, 2.953, 6.082], [2.951, 7.994, 13.886], [7.804, 7.239, 10.726], [10.062, 8.637, 9.996], [8.591, 2.405, 15.751], [9.209, 6.753, 8.448], [0.376, 6.528, 6.63], [5.028, 0.92, 8.699], [1.726, 1.008, 13.764], [9.854, 1.72, 9.113], [5.696, 10.062, 8.199], [9.309, 6.097, 7.0], [1.32, 4.409, 7.611], [2.279, 10.083, 19.978], [7.594, 9.866, 22.76], [4.486, 7.89, 18.698], [2.34, 2.13, 24.526], [5.844, 3.502, 23.05], [3.539, 3.262, 15.52], [7.916, 5.854, 18.67], [4.096, 6.085, 24.153], [0.723, 5.604, 18.868], [2.343, 3.5, 23.053], [7.028, 1.406, 16.731], [9.343, 8.752, 23.053], [8.622, 0.264, 17.581], [5.846, 4.94, 24.577], [7.523, 2.065, 20.499], [0.596, 7.094, 20.306], [7.592, 7.34, 22.569], [0.596, 6.087, 24.153], [0.591, 7.339, 22.569], [9.343, 7.381, 24.526], [5.825, 8.412, 20.901], [5.67, 9.432, 18.988], [5.845, 10.19, 24.576], [2.365, 4.393, 19.321], [7.586, 8.582, 18.932], [2.437, 6.058, 20.597], [9.388, 3.241, 20.933], [2.34, 7.38, 24.528], [9.37, 8.526, 20.909], [2.343, 8.751, 23.054], [7.595, 6.086, 24.152], [4.088, 7.339, 22.57], [5.775, -0.143, 17.2], [0.594, 0.837, 24.151], [0.593, 9.864, 22.763], [0.527, 1.829, 20.505], [9.596, 4.41, 17.13], [2.326, 3.299, 20.986], [3.492, 2.635, 18.852], [0.59, 2.088, 22.567], [4.192, 5.194, 18.881], [0.631, 3.055, 18.979], [9.487, 4.448, 19.182], [7.691, 7.095, 20.414], [9.343, 10.19, 24.576], [4.087, 2.088, 22.567], [6.153, 4.733, 18.36], [0.595, 4.616, 22.763], [2.344, 10.189, 24.577], [6.048, 0.744, 19.999], [5.841, 2.132, 24.522], [2.164, 8.651, 20.714], [4.339, 6.818, 20.347], [2.346, 4.938, 24.578], [4.094, 0.838, 24.151], [9.341, 2.132, 24.522], [4.094, 4.615, 22.763], [5.841, 7.381, 24.524], [9.344, 3.502, 23.051], [7.737, 3.246, 18.92], [7.594, 0.838, 24.149], [4.093, 9.864, 22.763], [6.147, 1.602, 14.951], [5.758, 3.104, 20.915], [5.843, 8.752, 23.052], [4.178, 1.793, 20.457], [7.589, 2.091, 22.566], [6.092, 5.836, 20.376], [9.35, 9.691, 19.131], [9.345, 4.94, 24.576], [10.529, 8.155, 18.599], [7.594, 4.617, 22.761], [5.88, 2.937, 17.278], [5.395, 7.418, 14.71], [2.328, 0.784, 21.073], [9.2, 0.793, 20.381], [3.459, 1.236, 16.774], [9.008, 9.238, 12.217], [8.441, 6.727, 13.259], [5.544, 3.81, 15.185], [0.633, 2.965, 15.378], [2.287, 3.55, 13.902], [0.942, 0.092, 19.161], [6.084, 5.53, 16.529], [9.165, 6.902, 16.679], [4.286, 4.761, 13.38], [10.286, 0.336, 15.586], [7.238, 1.741, 12.676], [9.422, 5.957, 20.661], [3.412, 9.896, 12.177]]}, "notes_on_the_results": {"known_limit": "Where our DFT code holds a lanthanide's 4f shell in the core, it uses pslibrary's PAW files with an added f projector. That projector was set by agreement with VASP, so a repeat in VASP isn't wholly independent. "}, "run_times": ["melt and quench of 2 cells with the learned potential PET-MAD, 64 runs (161 atoms): 2,192 to 5,043 s each on 4 vCPUs (AMD EPYC, Intel Xeon).", "r²SCAN relaxation in our DFT code, 128 runs (161 atoms): 113 to 1,314 s each on 16 vCPUs (AMD EPYC, Intel Xeon).", "HSE06 single point in our DFT code, 4 runs (161 atoms): 537 to 1,134 s each on 16 vCPUs (AMD EPYC, Intel Xeon)."]}